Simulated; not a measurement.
{"film": "amorphous InGaZnO₄ of low density (4.75 g/cm³)", "defect": "an oxygen vacancy", "method": "Plane-wave PAW DFT in VASP 6.6.1, with the potentials In_d, Ga_d_GW, Zn, O and H, at 450 eV, in a periodic amorphous cell of about 72 metal atoms, made self-consistent at the one k-point (¼, ¼, ¼). Each run begins with a rough one in PBEsol, which in a charged cell gives a BRMIX warning, as it starts from neutral atoms. Every run is a single point at a structure that r²SCAN relaxed in our DFT code, in a cell that a learned potential had quenched. A defect's structure is a minimum from a search about one site. It needn't be the lowest there, nor its charge the stable one. The cell has one defect for about 100 O, and a uniform background cancels any charge. Its O are matched to the perfect film's by the least movement, which also names any vacant site, and a distance from the defect is from the nearest of that site and its H. The O K edge is the absorption of X-rays by one O's 1s electron, in the dipole approximation, as the mean of three polarisations. The cell is made self-consistent, without spin, with a whole 1s electron or half of one taken from that O and from the cell, in the meta-GGA r²SCAN or LAK. With that density held, the empty levels are found at four special k-points. A line's energy is its level, plus the cost in total energy of the whole hole in the same functional, plus one constant for each method, which puts crystalline ZnO's highest peak at 537.6 eV, the median of seven published spectra, which span 1.1 eV. Lines are Gaussians, 1 eV wide at half height, and there are no vibrations or excitations of a second electron. Everything is for 528 to 548 eV. The edge is where the cross-section first reaches 0.25 Mb, the mean energy is weighted by it, and a peak is a maximum that stands out by 3% of the highest. An initial-state shift is the depth of r²SCAN's 1s level with no hole, less the mean in the perfect cell. For that, the levels of the half of the atoms that lie furthest from the defect are aligned with the perfect cell's. The O is the hydroxyl's, or at a vacancy the one within 4 Å whose level the vacancy changes most, up or down. It's compared with the O at the same site of the perfect film. A film's spectrum would be the mean over all its O. The initial-state shifts aren't corrected for the charged defect's periodic images or background. In, Ga and Zn count as bonded to O within 2.65, 2.35 and 2.5 Å, and to H within 2.45, 2.2 and 2.25, and H to O within 1.3.", "film's_making": "The film is modelled by 8 cubic, periodic and stoichiometric cells of 168 atoms, with no surface and no hydrogen of their own. A learned potential cooled each from a melt, at 10 K/ps from 1,900 to 700 K, in a swollen box that it then released, which left it less dense, with wider voids. r²SCAN relaxed the cells to zero pressure, though a cube keeps a shear stress of about 1 GPa, and aged them: it put a vacancy (neutral, and +2) or a proton at each O, or a hydride beside each metal atom, relaxed, undid that and relaxed again, and kept any form that was over 0.04 eV lower with no O–O or metal–metal bond. A wider search can still find lower ones. A sputtered or ALD film isn't made so, and its structure may differ.", "known_errors": "At three sites in r²SCAN with a whole hole, a 3×3×3 mesh in place of the four k-points changed the cross-section by 1% on average, and moved the edge and peaks by at most 0.1 eV, though a faint peak can come or go. No larger cell was tried, and no second code has repeated a spectrum.", "lab_check": "Six measured peaks of crystalline β-Ga₂O₃, In₂O₃ and Mg(OH)₂ were compared with our nearest ones. On the scale that we had fixed beforehand, from the highest peaks of ZnO and MgO, r²SCAN's with a whole hole were 1.0 eV off on average, or 30% of the peaks' spacing, which misses our bar of 15%. That matched different peaks of MgO, so after seeing the spectra we set the scale here on ZnO alone. On it the miss is 0.5 eV (15%) with a whole hole in either functional, which is no fresh test. Half a hole does as well on the oxides, but gives no separate first peak in the hydroxide. The heights weren't checked, and we found no measured spectrum of a film like these or of a defect.", "series": "O K edges: oxygen vacancies in amorphous InGaZnO₄ of low density (4.75 g/cm³)", "cell": {"name": "cell 1, site 100", "atoms_with_no_defect": "In24 Ga24 Zn24 O96", "side_Å": 13.92, "film's_density_g/cm³": 4.75}, "charge": "+2", "metals_about_the_vacant_site_in_the_perfect_film": "InGaZn2", "atoms_within_4_Å_of_the_defect_or_described_below,_by_their_numbers_in_this_cell,_xyz_in_Å": "the vacant site: 0.00 0.00 0.00; O 164: 0.56 -0.44 -1.66; Zn 53: -1.29 -0.14 -1.46; Ga 26: 0.68 -1.98 -0.20; Zn 67: -0.04 1.75 1.21; O 155: 1.65 1.70 0.24; O 79: -1.26 -2.05 -0.69; O 105: 0.82 0.08 2.48; O 113: 2.46 -1.28 -0.01; O 137: -1.95 1.48 1.46; In 8: 2.55 0.44 -1.22; O 151: 0.53 -2.44 1.60; Zn 58: 2.21 -1.10 1.93; O 93: -2.63 1.10 -1.52; O 156: -2.02 -1.10 2.53; Ga 46: -0.27 -1.40 3.14; Ga 40: 1.09 -1.70 -3.00; In 4: -2.80 -2.19 0.90; O 90: 1.14 -3.11 -1.66; O 144: -0.70 3.85 0.40; Ga 44: -2.67 0.58 2.91", "about_this_form": ["A wider search in r²SCAN has since found a lower form at this site and charge."], "O": "atom 164", "is": "the most changed O within 4 Å", "neighbours_(and_how_many_O_each_metal_has)": "Zn at 1.89 Å (3 O), Ga at 1.92 Å (4 O), Ga at 2.13 Å (5 O), In at 2.22 Å (5 O)", "from_the_defect_Å": 1.81, "in_the_perfect_film": "Ga at 1.84 Å (4 O), Zn at 1.94 Å (4 O), In at 2.14 Å (5 O)", "moved_from_there_Å": 1.01, "initial-state_shift_in_r²SCAN_eV": 0.8, "of_which_the_change_from_the_perfect_film_eV": 0.94, "absorption_in_the_perfect_film": {"cross-section_in_Mb_at_every_0.5_eV_from_528_eV": {"r²SCAN, whole hole": "0.00 0.00 0.00 0.00 0.00 0.03 0.09 0.21 0.42 0.64 0.86 0.96 0.97 0.86 0.73 0.77 0.85 0.78 0.65 0.59 0.60 0.64 0.63 0.53 0.45 0.43 0.40 0.38 0.37 0.36 0.40 0.43 0.41 0.40 0.40 0.44 0.51 0.52 0.45 0.41 0.41", "r²SCAN, half a hole": "0.00 0.00 0.00 0.00 0.01 0.05 0.11 0.21 0.38 0.59 0.74 0.90 0.95 0.83 0.78 0.94 1.09 0.99 0.83 0.76 0.79 0.84 0.76 0.62 0.57 0.55 0.50 0.46 0.43 0.45 0.50 0.50 0.47 0.45 0.47 0.55 0.60 0.56 0.50 0.48 0.47", "LAK, whole hole": "0.00 0.00 0.00 0.00 0.01 0.03 0.10 0.24 0.47 0.73 0.90 0.91 0.90 0.79 0.71 0.81 0.84 0.69 0.59 0.58 0.59 0.60 0.56 0.48 0.43 0.41 0.39 0.36 0.36 0.37 0.40 0.42 0.40 0.38 0.38 0.43 0.49 0.48 0.43 0.41 0.41"}, "peaks_in_eV_(and_Mb)": {"r²SCAN, whole hole": "533.8 (0.98), 536.0 (0.85), 538.7 (0.65), 543.5 (0.43), 546.2 (0.53)", "r²SCAN, half a hole": "533.8 (0.96), 536.0 (1.09), 538.5 (0.84), 543.3 (0.50), 546.0 (0.60)", "LAK, whole hole": "533.2 (0.91), 535.8 (0.85), 543.4 (0.42), 546.2 (0.50)"}, "edge_eV": {"r²SCAN, whole hole": 531.61, "r²SCAN, half a hole": 531.63, "LAK, whole hole": 531.53}, "mean_energy_eV": {"r²SCAN, whole hole": 538.63, "r²SCAN, half a hole": 538.88, "LAK, whole hole": 538.56}}, "absorption_with_the_defect": {"cross-section_in_Mb_at_every_0.5_eV_from_528_eV": {"r²SCAN, whole hole": "0.00 0.00 0.00 0.00 0.00 0.00 0.01 0.04 0.10 0.29 0.69 1.18 1.27 0.98 0.69 0.50 0.54 0.78 0.86 0.78 0.73 0.76 0.70 0.66 0.68 0.69 0.68 0.69 0.62 0.45 0.34 0.34 0.38 0.44 0.47 0.44 0.36 0.32 0.32 0.33 0.32", "r²SCAN, half a hole": "0.00 0.00 0.00 0.00 0.00 0.00 0.02 0.06 0.13 0.27 0.57 1.01 1.24 1.10 0.81 0.55 0.54 0.70 0.86 0.93 0.96 0.96 0.90 0.87 0.83 0.80 0.87 0.92 0.78 0.57 0.47 0.45 0.50 0.58 0.59 0.50 0.42 0.40 0.40 0.39 0.38", "LAK, whole hole": "0.00 0.00 0.00 0.00 0.00 0.00 0.02 0.06 0.15 0.41 0.88 1.19 1.06 0.82 0.63 0.54 0.63 0.73 0.68 0.65 0.70 0.73 0.67 0.63 0.66 0.68 0.69 0.69 0.60 0.43 0.35 0.36 0.39 0.43 0.46 0.42 0.35 0.31 0.32 0.32 0.31"}, "peaks_in_eV_(and_Mb)": {"r²SCAN, whole hole": "533.8 (1.30), 536.9 (0.87), 545.0 (0.47)", "r²SCAN, half a hole": "534.0 (1.24), 538.2 (0.97), 541.4 (0.93), 544.8 (0.60)", "LAK, whole hole": "533.5 (1.19), 536.5 (0.73), 538.4 (0.74), 541.2 (0.70), 545.0 (0.46)"}, "edge_eV": {"r²SCAN, whole hole": 532.42, "r²SCAN, half a hole": 532.45, "LAK, whole hole": 532.25}, "mean_energy_eV": {"r²SCAN, whole hole": 538.84, "r²SCAN, half a hole": 539.22, "LAK, whole hole": 538.8}}, "change_from_the_perfect_film_eV": {"edge": {"r²SCAN, whole hole": 0.81, "r²SCAN, half a hole": 0.82, "LAK, whole hole": 0.72}, "mean energy": {"r²SCAN, whole hole": 0.2, "r²SCAN, half a hole": 0.35, "LAK, whole hole": 0.24}}, "run_times": ["r²SCAN ground state, with core levels and field gradients, in VASP, 2 runs (167 to 168 atoms): 685 to 1,144 s each on 16 vCPUs (AMD EPYC, Intel Xeon).", "r²SCAN single point with a core hole, and its absorption at that density, in VASP, 2 runs (167 to 168 atoms): 1,803 to 2,939 s each on 16 vCPUs (AMD EPYC).", "r²SCAN single point with half a core hole, and its absorption at that density, in VASP, 2 runs (167 to 168 atoms): 1,954 to 3,294 s each on 16 vCPUs (Intel Xeon).", "LAK single point with a core hole, and its absorption at that density, in VASP, 2 runs (167 to 168 atoms): 2,926 to 3,680 s each on 16 vCPUs (AMD EPYC, Intel Xeon).", "LAK ground state, with core levels and field gradients, in VASP, 2 runs (167 to 168 atoms): 833 to 886 s each on 16 vCPUs (AMD EPYC, Intel Xeon)."]}